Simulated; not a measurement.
{"formula": "Li3AlF6", "space_group": "Pna2_1", "property": "point defect", "of": {"defect": "interstitial F"}, "method": {"name": "r²SCAN supercell at one k-point, searched from several starting structures in PBEsol, relaxed in VASP, given its energies by single points in our DFT code, corrected for its size, and set against HSE06's band edges", "program": "VASP 6.6.1 for the supercells' structures, with our DFT code for their energies, our DFT code for the band edges and the permittivity, and pydefect 0.10.1 for the correction", "known_error": "This sort of defect wasn't checked systematically, but donors' levels deeper than 0.1 eV were 0.4 eV from measured ones on average, and anion vacancies' 0.6 eV; formation energies were 0.5 eV off for Schottky and Frenkel pairs, nearly all in halides, and a like calculation of neutral oxygen vacancies was 0.8 eV off. All those tests but the oxygen vacancies' had VASP's energies for the supercells, and not our DFT code's. The cells weren't relaxed again in our DFT code, which would usually change the energies only slightly. A capture's relaxation and emission peak are more sensitive to that."}, "notes": ["Charges from +1 to −1 were calculated, in a supercell of 80 atoms whose images lie 9.5 Å apart. There, at one mean-value k-point, away from Γ, VASP relaxed nine defect structures with PBEsol, and then, with r²SCAN, the best at each charge that the defect held. A relaxation stops, often at its first step in the second functional, once it is predicted to gain under 4 meV more in the first or 8 meV in the second, and that gain is counted. One that runs out of steps may have up to 50 meV left. The size correction (after Kumagai and Oba) uses a static permittivity of 6.8 to 7.7 by axis.", "The remaining notes are on the crystal's structure and ground state.", "The gap of a halide in r²SCAN is typically 25 to 35% too narrow, by our tests."], "caution": "Some of these results are doubtful; see the notes after them.", "structure": {"cell": {"a": 9.433, "b": 8.188, "c": 4.853}, "sites": [["Li", "4a", 0.1041, 0.0474, 0], ["Li", "4a", 0.1253, 0.6452, 0.4892], ["Li", "4a", 0.1464, 0.4517, 0.994], ["Al", "4a", 0.1285, 0.2597, 0.496], ["F", "4a", 0.0127, 0.4101, 0.6645], ["F", "4a", 0.0241, 0.257, 0.1847], ["F", "4a", 0.0279, 0.0971, 0.6445], ["F", "4a", 0.2255, 0.4334, 0.356], ["F", "4a", 0.237, 0.2659, 0.8009], ["F", "4a", 0.2458, 0.1173, 0.3221]], "relaxed_in": "r²SCAN", "starting_structure": "a calculated one from the Materials Project"}, "values": {"host_band_gap_eV": 10.7, "stable_charges": [1, 0, -1], "transition_levels": [{"charges": "+1/0", "above_valence_band_eV": 1.56, "below_conduction_band_eV": 9.13}, {"charges": "0/-1", "above_valence_band_eV": 2.91, "below_conduction_band_eV": 7.78}], "formation_energy_with_fermi_level_at_valence_band_top_eV": {"+1": 0.74, "0": 2.31, "-1": 5.22}, "formation_energy_with_fermi_level_in_mid_gap_eV": -0.13, "growth_for_these_energies": {"favours_the_defect": "most", "chemical_potentials_from_elements_at_0_K_eV": {"F": -1.09}, "in_equilibrium_with": ["F₂ gas at 1000 K and 1 bar"]}, "opposite_growth": {"chemical_potentials_from_elements_at_0_K_eV": {"F": -5.24}, "in_equilibrium_with": ["elemental Al", "solid LiF from the Materials Project"], "adds_to_formation_energy_eV": 4.15}, "unpaired_electrons": {"+1": 0, "0": 1, "-1": 0}, "capture_of_a_carrier": {"charge_before": 0, "captures": "electron", "zero_phonon_line_eV": 7.78, "relaxation_energy_eV": 3.45, "mean_phonon_energy_meV": null, "huang_rhys_factor": null, "classical_barrier_to_nonradiative_capture_eV": null, "emission_peak_if_radiative_eV": 4.34, "emission_width_at_300_K_eV": 1.16}}, "ground_state": {"method": "r²SCAN", "program": "our DFT code", "energy_above_hull_meV_per_atom": 0, "magnetic_order": "none"}, "notes_on_the_results": {"notes": ["Aligned by the mean electrostatic potential, HSE06's valence-band top lies 1.13 eV below r²SCAN's, and its conduction-band bottom 0.28 eV above r²SCAN's, whose gap is 9.29 eV with the supercell's settings. Unless it is said below, a deep level stays put while those edges move, so its depth changes by that edge's shift.", "The formation energies and levels are from single points in our DFT code with r²SCAN, at the same k-point, on the structures that VASP relaxed: the perfect cell's and the defect's at charges of +1, 0 and −1. The elements' energies are our DFT code's too, as the chemical potentials are. The structures, the spins, the orbitals that decide which states count and the relaxation that follows a capture are VASP's. So are r²SCAN's own gap and band edges above, and the energy by which the perfect crystal traps a carrier, which therefore compares only roughly with the energies here.", "At a charge of −1, it has 4 Li at 1.84 to 1.89 Å. At a charge of 0, with one unpaired electron and 60% of the atoms' spin on one F, it has 2 F at 1.94 to 2.03 Å and 2 Li at 1.96 to 2.02 Å. At a charge of +1, it has 2 F at 1.68 to 1.72 Å.", "From its element at 0 K, whatever else that would form, it costs 1.09 eV less.", "At a charge of 0 the defect can capture an electron from the conduction-band bottom, which frees 7.78 eV. The atoms then rearrange, by 16.0 amu^½ Å in mass-weighted distance, and give 3.45 eV to phonons, so the emission peaks at 4.34 eV. Of that relaxation, 0.88 eV is the correction for the cell's size, mostly for the ions' polarisation beyond it. The motion and its forces are only those within the cell. An atom moves by 1.5 Å or more, so that distance is too long if a like site lies nearer. By the forces that set off that motion, the phonons' mean energy is 56 meV, and so the Huang–Rhys factor is 61. That makes the band 1.04 eV wide at half its height in the cold, and 1.16 eV at 300 K. The two states' parabolas cross 1.4 eV up, which is the classical barrier to capture without light. Any error in HSE06's gap passes into these energies. One pair of parabolas doesn't describe so long a move, so the phonons' energy, the Huang–Rhys factor and the barrier can't be trusted. The electron is taken from its band's edge, though by this method it first traps itself in this crystal, by 0.70 eV, which would lower the zero-phonon line by as much. In our tests in GaN, this method's emission peaks were 0.15 to 0.9 eV too low.", "F₂ is taken as no richer than at 1000 K and 1 bar, and all else is at 0 K. With the Fermi level less than 5.48 eV below the conduction-band bottom its energy is below zero, so it would form until it had pushed the Fermi level back.", "By this method, the last hole at a charge of +1 is bound hardly more deeply, if at all, than one that traps itself in the perfect crystal, which gains 2.03 eV with its self-interaction avoided. So it may belong or pass to the host, and that charge may not be stable. Each charge's spin was chosen at a k-point that splits degenerate levels, and in PBEsol unless another came close there, so a higher one may be the true one. Only its likeliest places were calculated, so a lower one may have been missed. Only the nearest neighbours are listed, so longer bonds may be left out. HSE06 often makes so wide a gap too narrow, by a few tenths of an eV or, in the widest, by over 2 eV, so levels may lie further from one edge or both than is given, and one just inside the true gap may be missed. The edges' error also passes into the formation energies of charged states, and of those with a shallow or localised carrier.", "Another form of this crystal is 2 meV per atom lower, so this one may be unstable to a distortion that this supercell can't hold."]}, "run_times": {"this_property": ["Our DFT code, r²SCAN single point (40 atoms, 45 k-points): 24 s on 4 vCPUs (Intel Xeon).", "Our DFT code, HSE06 single point (40 atoms, 16 k-points): 1.8 min on 16 vCPUs (AMD EPYC).", "Our DFT code, r²SCAN single point with band energies (40 atoms, 54 k-points, bands at 4 k-points): 10 s on 16 vCPUs (AMD EPYC).", "Our DFT code, r²SCAN DFPT Γ-point phonons, permittivity and Born charges with their ground state (40 atoms, 45 k-points, further k-points of its own for the field's response): 2.6 min on 16 vCPUs (AMD EPYC).", "pydefect, finite-size charge corrections, 11 runs: 2 to 4 s each on 4 vCPUs, summing to 26 s.", "Our DFT code, r²SCAN single point, 4 runs (1 k-point): from 15 s (80 atoms) to 27 s (81 atoms, spin-polarised) on 4 vCPUs (Intel Xeon), summing to 75 s.", "Its runs, timed or not, include those on the perfect crystal, and any on an element, but not those behind its hull of competing phases."]}}